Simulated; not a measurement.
{"formula": "Sr3In2O6", "space_group": "I4/mmm", "property": "effective masses", "method": {"name": "r²SCAN without spin–orbit coupling or phonons, as the bare bands' conductivity masses, averaged over each edge's carriers at 300 K", "program": "The DFT code and BoltzTraP2 26.3.1", "known_error": "In our tests against HSE06 with spin–orbit coupling, r²SCAN's mean masses were 8% off for the electrons of 12 semiconductors and 13% off for the holes of nine, which were mostly too light."}, "notes": ["A carrier's mass is the harmonic mean over directions.", "The distance to the next band is the least at one k-point, among the states within 0.1 eV of the edge.", "Values are capped at 50 mₑ. A heavier mass is only rough, and the interpolation's noise can make it far too light.", "Coordinates of k are in the reciprocal axes of the conventional cell.", "The remaining notes are on the crystal's structure and ground state.", "The gap of an oxide of Zn, Cd, In or tetravalent Sn in r²SCAN is often half the real one."], "values": {"electron_mass_mₑ": 0.35, "electron_masses_by_direction_mₑ": {"in the ab plane": 0.29, "along c": 0.67}, "electron_density_of_states_mass_mₑ": 0.36, "effective_density_of_conduction_states_at_300_K_per_cm3": 5.5e+18, "conduction_bottom_at": "Γ", "distance_to_the_next_conduction_band_eV": 1.95, "hole_mass_mₑ": 0.93, "hole_masses_by_direction_mₑ": {"in the ab plane": 0.62, "along c": "over 50"}, "hole_density_of_states_mass_mₑ": 2.0, "effective_density_of_valence_states_at_300_K_per_cm3": 7.2e+19, "valence_top_at": "zone-boundary point k = (0.5, 0.5, 0.5)", "distance_to_the_next_valence_band_eV": 0.05}, "structure": {"cell": {"a": 4.12, "c": 20.378}, "sites": [["Sr", "2a", 0, 0, 0], ["Sr", "4e", 0, 0, 0.1828], ["In", "4e", 0, 0, 0.3997], ["O", "4e", 0, 0, 0.2984], ["O", "8g", 0, 0.5, 0.0806]], "relaxed_in": "r²SCAN", "starting_structure": "a calculated one from the Open Quantum Materials Database"}, "ground_state": {"method": "r²SCAN", "program": "dft", "energy_above_hull_meV_per_atom": 81, "magnetic_order": "none"}, "notes_on_the_results": {"notes": ["Holes, whose edge lies at the zone-boundary point k = (0.5, 0.5, 0.5): 0.62 mₑ in the ab plane and 18000 along c, with a harmonic mean of 0.93. Their density-of-states mass, with all bands and valleys, is 2.01 mₑ. At the edge's own wavevector, the next band lies 0.05 eV lower. Among the states within 0.1 eV of the edge, that vertical distance is no smaller."]}, "run_times": {"this_property": ["r²SCAN single point with band energies, 4 runs (11 atoms, 64 k-points): from 6 s (bands at 1 k-point) to 20 s (bands at 102 k-points) on 4 vCPUs (AMD EPYC), summing to 47 s.", "r²SCAN single point with band energies, 3 runs (11 atoms, 64 k-points): from 8 s (bands at 192 k-points) to 13 s (bands at 320 k-points) on 16 vCPUs (AMD EPYC), summing to 32 s.", "BoltzTraP2, band interpolation and Boltzmann transport (11 atoms, 5 bands, 348 irreducible k-points): 12 s on 4 vCPUs (AMD EPYC).", "Together these used 12 vCPU-minutes."]}}